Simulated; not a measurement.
{"formula": "BaPtSi", "space_group": "P2_13", "property": "Seebeck coefficient against doping and temperature", "of": {"carriers": "electrons"}, "method": {"name": "Boltzmann equation at a constant relaxation time, on HSE06's bands with spin–orbit coupling, as our own script fitted them to its levels and r²SCAN's", "program": "The DFT code and BoltzTraP2 26.3.1", "known_error": "In our tests on five undoped semimetals at 300 K, it had the wrong sign in two, and missed the measured coefficients by 8 to 79 μV/K, while it gave another, Fe₂VAl, a false gap of about 1 eV. In later tests with the DFT code on ScAs and WSi₂, whose bands overlap by over 1 eV, it had the right signs, and missed their small coefficients by up to 7 μV/K. Our only test on a doped crystal whose bands overlap by over 0.1 eV in r²SCAN was Cu₃SbSe₄, which is really a semiconductor, and there it missed measured coefficients by up to 370 μV/K."}, "notes": ["Each mass is that of one parabolic band with as many electrons and the same conductivity or Seebeck coefficient. Those are of the electrons alone, and count the undoped crystal's own among them.", "While one sign of carrier conducts, the coefficient depends on how the relaxation time changes with energy, and not on its length. The second set of values has scattering in proportion to the density of states, which in doped crystals missed measurements by more, nearly always falling short, and sometimes had the wrong sign. Among undoped semimetals it had the measured sign in CoSi, NbP, NbAs, TaAs and ScAs, but on r²SCAN's bands not in Fe₂VAl.", "Doping only moves the Fermi level in the static crystal's bands, which is crude at 10²¹ per cm³. Phonon drag and polarons are left out, and whether the crystal can be so doped or so heated isn't calculated."], "caution": "Some of these results are doubtful; see the notes after them.", "values": {"net_doping_per_cm3": [1e+18, 1e+19, 1e+20, 1e+21], "seebeck_coefficient_microvolt_per_K": {"300 K": [7, 7, 7, 2], "600 K": [13, 13, 12, 4], "900 K": [16, 16, 16, 7]}, "seebeck_coefficient_with_scattering_by_density_of_states_microvolt_per_K": {"300 K": [-4, -4, -4, -9], "600 K": [-12, -12, -12, -20], "900 K": [-22, -22, -22, -25]}, "conductivity_over_relaxation_time_1e18_per_ohm_m_s": {"300 K": [120, 120, 120, 100], "600 K": [120, 120, 120, 110], "900 K": [120, 120, 120, 110]}, "undoped_seebeck_coefficient_microvolt_per_K": {"300 K": 7, "600 K": 13, "900 K": 16}, "undoped_seebeck_coefficient_with_scattering_by_density_of_states_microvolt_per_K": {"300 K": -4, "600 K": -12, "900 K": -22}, "undoped_conductivity_over_relaxation_time_1e18_per_ohm_m_s": {"300 K": 120, "600 K": 120, "900 K": 120}, "undoped_carriers_of_each_sign_per_cm3": {"300 K": 9.8e+20, "600 K": 1e+21, "900 K": 1e+21}, "fermi_level_above_the_conduction_band_bottom_eV": {"300 K": [0.35, 0.35, 0.37, 0.51], "600 K": [0.36, 0.36, 0.37, 0.51], "900 K": [0.37, 0.37, 0.38, 0.52]}, "conductivity_mass_in_electron_masses": {"300 K": [0.57, 0.57, 0.57, 0.58], "600 K": [0.57, 0.57, 0.57, 0.57], "900 K": [0.58, 0.58, 0.58, 0.57]}, "seebeck_mass_in_electron_masses": {"300 K": [0.58, 0.58, 0.57, 0.72], "600 K": [0.66, 0.65, 0.65, 0.66], "900 K": [0.68, 0.68, 0.67, 0.61]}, "overlap_of_these_bands_eV": 0.9}, "structure": {"cell": {"a": 6.677}, "sites": [["Ba", "4a", 0.3634, 0.3634, 0.3634], ["Pt", "4a", 0.0944, 0.0944, 0.0944], ["Si", "4a", 0.6528, 0.6528, 0.6528]], "relaxed_in": "r²SCAN", "starting_structure": "a calculated one from the Materials Project"}, "ground_state": {"method": "r²SCAN", "program": "dft", "energy_above_hull_meV_per_atom": 0, "magnetic_order": "none"}, "notes_on_the_results": {"notes": ["The bands are r²SCAN's, corrected by a fit to HSE06's own levels at 46 k-points. Near the edges the fit misses a point that is left out of it by about 9 meV, on average.", "The bands have an overlap of 0.90 eV, against an overlap of 0.83 eV in r²SCAN with spin–orbit coupling. A narrow gap or an overlap can change much with the method, and these results with it.", "Within 0.3 eV of their bottom, the conduction bands have minima at a point near k = (0.15, 0.1, 0) (12 valleys, with one spin). Here k is in the reciprocal axes of the conventional cell. Valleys with a barrier of under 15 meV between them count as one. Where the coupling parts the spins, a valley that is named for a point may lie beside it.", "BoltzTraP2 interpolated the bands from 576 k-points that symmetry leaves distinct, and misses further points in and around the overlap by about 3 meV.", "If the real crystal has a gap, even HSE06 may leave it too narrow or closed, since the structure was relaxed without one, which can move the bonds that set it.", "The undoped crystal's own electrons and holes change the coefficient by 10 μV/K or more up to 10²¹ per cm³ at 300 K, up to 10²¹ at 600 K and up to 10²¹ at 900 K, and the second set's often at heavier doping and lower temperature too. Those values, of which some even have their sign reversed, hang on the overlap, and on giving electrons and holes the same relaxation time.", "The undoped values hang on the overlap, and the coefficient above all on the assumption that electrons and holes have the same relaxation time. At 300, 600 and 900 K the two sets disagree even in its sign, so the bands alone don't settle it.", "No doping that was calculated gives the coefficient the carriers' own sign, so they have no power factor."]}, "run_times": {"this_property": ["r²SCAN+SOC single point with band energies, 11 runs (12 atoms, 250 k-points): from 27 s (bands at 4 k-points) to 1.7 min (bands at 85 k-points) on 16 vCPUs (AMD EPYC), summing to 13 min.", "Gaussian-process model of a hybrid's correction to the bands, 4 runs: 2 to 3 s each on 4 vCPUs (AMD EPYC), summing to 9 s.", "HSE06+SOC single point with band energies, 4 runs (12 atoms, 3×3×3 k-mesh, light settings): from 8.2 min (bands at 9 k-points) to 11 min (bands at 12 k-points) on 32 vCPUs (AMD EPYC), summing to 39 min.", "BoltzTraP2, band interpolation and Boltzmann transport (12 atoms, 24 bands, 576 irreducible k-points): 13 s on 4 vCPUs (AMD EPYC).", "BoltzTraP2, band interpolation and search for valleys (12 atoms, 24 bands, 576 irreducible k-points): 11 s on 4 vCPUs (AMD EPYC).", "Together these used 24 vCPU-hours."]}}